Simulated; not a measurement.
{"formula": "Ba2SrAs", "space_group": "R3m", "property": "magnetic ground state among collinear orders", "method": {"name": "r²SCAN+rVV10", "program": "dft", "known_error": "On metals with no moment on V to Ni or in an f shell in our tests, it told rightly whether a magnet has a net moment or is an antiferromagnet in 4 of 7, gave moments to 7 of 18 that have no magnetic order, and made weak magnets' moments several times too large. Its competing phases and elements may have used any of our builds. Put on one zero, their energies agreed within 0.13 meV per atom in nine of ten, but about one magnetic run in fifty ended in another state."}, "notes": ["The moments are spins alone, and a site's is that within a sphere whose radius is about 0.4 of its atom's shortest bond.", "A label such as Ba1 counts that element's sites, in the structure's order.", "The polarisation is averaged over about 0.1 eV."], "caution": "Some of these results are doubtful; see the notes after them.", "values": {"magnetic_order": "ferromagnetic", "kind_of_order_is_decided_in_this_method": true, "net_moment_μB_per_formula_unit": 0.97, "magnetisation_T": 0.053, "site_moments_μB": {"Ba1": 0.04, "Ba2": 0.04, "Sr": 0.14}, "spin_polarisation_at_fermi_level_percent": 81, "list_of_orders": [{"order": "parallel spins", "energy_meV_per_magnetic_atom": 0}, {"order": "spins opposed in half of the Sr–Sr pairs at 11.67 Å", "energy_meV_per_magnetic_atom": 41}, {"order": "spins opposed in all of the Sr–Sr pairs at 11.67 Å", "energy_meV_per_magnetic_atom": 43}, {"order": "no moments", "energy_meV_per_magnetic_atom": 123}]}, "structure": {"cell": {"a": 4.648, "c": 34.087}, "sites": [["Ba", "3a", 0, 0, 0], ["Ba", "3a", 0, 0, 0.2299], ["Sr", "3a", 0, 0, 0.4498], ["As", "3a", 0, 0, 0.6147]], "relaxed_in": "r²SCAN+rVV10", "starting_structure": "a calculated one from the Alexandria database"}, "ground_state": {"method": "r²SCAN+rVV10", "program": "dft", "energy_above_hull_meV_per_atom": 82}, "notes_on_the_results": {"notes": ["By their coarse meshes of k-points, the list's energies can be several meV off.", "DFT often gives a metal weak moments that the real one lacks, so this one's may not be real.", "This is the lowest state found from six collinear starts. The list's distances and energies, per Sr, are from rougher runs with fewer k-points, on the structure relaxed from parallel spins. With the two compared states relaxed and with the full k-points, the best other state (spins opposed in all of the pairs at 11.67 Å) lies 40 meV per Sr higher. Most of the moment lies outside the spheres of the atoms that count as magnetic, so these energies aren't couplings between those atoms' spins."]}}